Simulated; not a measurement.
{"material": "amorphous SiO₂/largely crystalline HfO₂ with an oxide layer of Th", "family": "dipole layers between amorphous silica and largely crystalline hafnia", "design": {"dopant": "Th", "codopant": null, "share": 50}, "added_cations_1e14_per_cm2": {"Th": 7.26}, "method": "Learned potentials made this structure. NEP89 quenched the two films, and PET-MAD relaxed them, and then, with every mass set to 25 u, melted the middle of the stack at 5000 K, held it at 3200 K for 4.5 ps, cooled it to 1400 K in 9 ps and then to 100 K, and relaxed it. r²SCAN at 500 eV (PAW, Γ point, dipole correction) then relaxed it for up to 12 steps, towards 0.12 eV/Å. Atoms tagged 0 stayed where the potentials put them, and those tagged 2 moved as one body. The undoped stacks' and crystalline oxides' values were calculated beforehand in the DFT code, with the same PAW files. A threshold shift is the vacuum step of a blank, which is the same stack with a layer of HfO₂, less this stack's.", "check_against_measurements": "This method missed its check: for six elements, differences between mean shifts were 0.32 V off, where 0.25 was allowed and predicting no change gives 0.44. That supports a large change's direction, and not its size. The other quantities are unchecked. No measured shift was compared for Th.", "limits": "There is no silicon channel, gate metal or fixed charge, and the layer was put at the interface by hand. The potentials have no explicit long-range electrostatics. PET-MAD's energies favour large dipoles more than r²SCAN's do, so it probably exaggerates differences between layers. The slab's free faces can set its gap. The melt's height is fixed by an assumed volume for each oxide, which the added thickness mostly repeats.", "note": "This is one small glass. Its step scatters from glass to glass by 0.6 to 1.2 V, depending on the layer, so only the mean of many is a prediction. A state's shares are as the DFT code divides it among the atoms, and another division would give other shares.", "zero_of_the_shifts": "The blank only adds HfO₂ to HfO₂, which should shift nothing, yet its vacuum step lies 0.26 ± 0.05 V from that of the stack with no layer, for an unknown cause. So the zero of these shifts is unsure by about that much, and those from the blank were mostly more negative than the measured ones.", "threshold_shift_of_all_cells_V": {"mean": -0.469, "standard_error": 0.066, "cells": 127, "mean_from_the_stack_with_no_layer": -0.197}, "r2SCAN": {"vacuum_step_hafnia_less_silica_eV": 0.656, "slab_gap_eV": 2.033, "highest_filled_state_shares": {"O": 0.88, "Si": 0.01, "Hf": 0.01, "Th": 0.1}, "lowest_empty_state_shares": {"O": 0.5, "Si": 0.5, "Hf": 0.0, "Th": 0.0}, "threshold_shift_V": -1.711, "largest_force_left_eV_per_angstrom": 0.059, "dopants": {"Th": {"effective_coordination_number": 5.99, "oxygen_bond_angstrom": 2.345, "share_of_its_oxygens_on_Si": 0.23, "share_of_its_oxygens_on_Hf": 0.71}}, "Si_O_Si_bridges": 43, "oxygens_on_one_Si": 9, "O_O_bonds": 0}, "structure_from_the_learned_potentials": {"cell_angstrom": [10.5, 10.5, 30.0], "elements": "O Si O O O Si Si Si Si O O Si O O Si O O Si O O O Si O O O O O Si Si Si O O O O O Si O Si O Si O O O Si Si O O O Si Si O O Si O Si O O O O O O Si O O Si O O O O O O Si Hf O O Hf O Hf O Hf O O Hf O Hf O O O O O Hf Hf Hf O O Hf O O O Hf O Hf O Hf O O O O Hf Hf Hf Hf O Hf O O O Hf O O O O O Hf O Hf O O O O Hf O O O O Hf O O O O O Hf O O Th Th Th O Th Th Th O O O O O O O O O Th O O Th O O O O", "tags": "000101101000011110101101111000110100010111000001100111101000011001010111222211211122221111112221221122221111221112222112212122111112211121222211111111111111111111111111", "positions_angstrom": [[9.705, 2.914, 5.394], [5.353, 4.503, 6.805], [2.316, 9.972, 5.919], [5.899, 3.992, 10.918], [0.91, 6.389, 7.735], [9.266, 6.215, 11.818], [4.951, 0.951, 11.252], [0.956, 6.766, 6.136], [4.625, 7.536, 17.153], [6.154, 0.969, 8.001], [7.594, 1.298, 5.832], [10.492, 2.656, 8.545], [0.578, 3.699, 7.449], [7.762, 8.658, 10.442], [5.525, 3.388, 12.449], [1.958, 5.882, 10.404], [2.175, 9.929, 10.174], [9.18, 1.547, 6.171], [5.449, 10.21, 10.27], [6.654, 5.392, 6.426], [4.849, 1.521, 15.256], [2.433, 9.88, 11.782], [1.204, 1.643, 8.922], [1.151, 0.234, 12.453], [9.023, 4.611, 12.055], [3.979, 3.156, 12.868], [1.064, 4.062, 12.041], [7.882, 5.614, 7.431], [3.874, 9.891, 6.456], [2.011, 6.292, 8.92], [2.619, 6.02, 13.257], [6.419, 6.354, 10.032], [5.508, 2.968, 6.288], [1.073, 8.995, 19.116], [10.183, 0.298, 5.821], [0.75, 9.684, 6.384], [4.953, 0.424, 5.753], [7.755, 7.23, 9.692], [9.308, 1.839, 7.769], [1.598, 5.634, 12.143], [10.158, 0.104, 10.268], [0.264, 6.561, 12.25], [0.666, 5.363, 5.312], [6.073, 1.426, 6.435], [3.725, 6.947, 6.618], [9.153, 5.271, 6.587], [5.13, 4.514, 8.426], [3.244, 7.627, 16.37], [10.106, 3.487, 11.546], [10.303, 4.247, 6.128], [4.221, 5.457, 6.16], [10.06, 3.394, 9.915], [0.984, 0.094, 9.323], [9.145, 9.82, 12.51], [6.273, 4.773, 9.586], [3.804, 10.355, 8.02], [9.783, 2.006, 12.142], [2.442, 7.147, 5.682], [4.506, 8.368, 6.381], [0.769, 9.697, 8.018], [0.193, 8.203, 5.919], [7.837, 8.85, 12.076], [5.985, 1.776, 12.163], [7.91, 7.113, 8.082], [4.909, 0.551, 8.97], [2.63, 8.443, 12.327], [7.689, 4.542, 8.652], [4.366, 1.772, 9.912], [3.37, 6.848, 8.214], [3.659, 0.438, 12.111], [9.11, 6.492, 10.235], [10.131, 0.438, 11.852], [0.86, 6.578, 24.249], [0.851, 2.575, 22.681], [0.859, 5.101, 22.865], [4.357, 1.324, 24.261], [7.848, 3.333, 18.703], [2.81, 7.929, 14.376], [2.609, 5.427, 24.681], [2.615, 10.328, 19.547], [9.468, 1.149, 20.268], [9.716, 8.676, 17.315], [6.107, 3.987, 23.155], [6.109, 0.175, 24.688], [0.856, 1.32, 24.261], [7.855, 10.354, 22.867], [9.973, 3.402, 16.363], [2.602, 3.733, 20.944], [2.696, 6.526, 20.647], [0.912, 3.397, 18.799], [0.763, 2.136, 17.048], [4.363, 2.512, 20.526], [7.858, 6.576, 24.252], [4.354, 7.824, 22.674], [0.857, 10.356, 22.86], [0.756, 2.393, 20.516], [2.606, 2.617, 24.636], [7.853, 2.577, 22.676], [0.887, 1.018, 15.318], [9.791, 10.079, 18.864], [6.11, 7.866, 24.629], [7.857, 1.325, 24.26], [4.358, 10.352, 22.872], [2.607, 3.985, 23.16], [9.622, 3.612, 21.07], [2.582, 1.253, 20.9], [2.609, 9.005, 21.118], [1.326, 5.616, 17.006], [6.107, 9.238, 23.157], [9.606, 9.241, 23.146], [5.942, 10.292, 18.92], [4.647, 2.316, 17.126], [9.49, 0.864, 17.287], [4.358, 6.571, 24.256], [2.601, 7.869, 24.626], [9.6, 2.621, 24.637], [7.853, 7.826, 22.666], [0.976, 7.662, 20.607], [4.25, 9.176, 19.25], [9.608, 5.432, 24.679], [4.357, 5.1, 22.866], [5.029, 7.68, 14.364], [9.608, 7.872, 24.616], [4.404, 7.638, 20.568], [4.354, 2.573, 22.676], [2.606, 9.238, 23.152], [7.793, 9.479, 19.123], [2.716, 2.603, 16.485], [8.152, 6.62, 18.946], [4.082, 1.146, 18.786], [7.709, 7.89, 20.481], [9.609, 0.177, 24.677], [6.108, 5.425, 24.68], [9.616, 8.694, 20.9], [3.414, 9.921, 14.55], [7.901, 2.518, 20.531], [2.603, 0.175, 24.68], [6.071, 9.042, 21.002], [7.857, 5.104, 22.864], [0.86, 7.826, 22.663], [6.104, 2.618, 24.63], [9.606, 3.989, 23.16], [6.111, 3.725, 20.98], [6.192, 1.277, 20.306], [9.714, 9.715, 15.306], [9.876, 6.378, 17.248], [2.881, 1.604, 14.25], [6.553, 9.429, 12.751], [6.403, 5.151, 18.582], [2.383, 5.115, 18.833], [6.71, 6.262, 14.654], [0.856, 8.297, 14.834], [5.496, 8.939, 17.14], [6.332, 1.06, 17.404], [4.322, 6.729, 18.605], [4.399, 3.714, 18.826], [7.888, 0.697, 15.011], [8.219, 7.238, 12.572], [1.063, 0.923, 18.767], [6.355, 4.248, 13.524], [7.95, 2.576, 16.337], [5.964, 3.712, 16.689], [0.359, 6.235, 19.41], [5.935, 9.851, 14.941], [5.696, 6.395, 16.669], [7.791, 8.328, 15.117], [6.107, 6.54, 20.524], [8.123, 5.35, 16.196]]}, "structure_after_r2SCAN": {"cell_angstrom": [10.5, 10.5, 30.0], "elements": "O Si O O O Si Si Si Si O O Si O O Si O O Si O O O Si O O O O O Si Si Si O O O O O Si O Si O Si O O O Si Si O O O Si Si O O Si O Si O O O O O O Si O O Si O O O O O O Si Hf O O Hf O Hf O Hf O O Hf O Hf O O O O O Hf Hf Hf O O Hf O O O Hf O Hf O Hf O O O O Hf Hf Hf Hf O Hf O O O Hf O O O O O Hf O Hf O O O O Hf O O O O Hf O O O O O Hf O O Th Th Th O Th Th Th O O O O O O O O O Th O O Th O O O O", "tags": "000101101000011110101101111000110100010111000001100111101000011001010111222211211122221111112221221122221111221112222112212122111112211121222211111111111111111111111111", "positions_angstrom": [[9.705, 2.914, 5.394], [5.353, 4.503, 6.805], [2.316, 9.972, 5.919], [5.923, 3.911, 10.895], [0.91, 6.389, 7.735], [9.29, 6.148, 11.787], [4.949, 0.856, 11.26], [0.956, 6.766, 6.136], [4.606, 7.216, 17.118], [6.154, 0.969, 8.001], [7.594, 1.298, 5.832], [10.492, 2.656, 8.545], [0.578, 3.699, 7.449], [7.778, 8.622, 10.426], [5.542, 3.249, 12.419], [1.975, 5.817, 10.38], [2.187, 9.882, 10.148], [9.18, 1.547, 6.171], [5.454, 10.159, 10.223], [6.654, 5.392, 6.426], [4.863, 1.309, 15.219], [2.444, 9.752, 11.758], [1.204, 1.643, 8.922], [1.158, 0.107, 12.424], [9.022, 4.55, 12.038], [3.997, 2.988, 12.786], [1.065, 3.976, 11.995], [7.882, 5.614, 7.431], [3.874, 9.891, 6.456], [2.011, 6.292, 8.92], [2.662, 5.868, 13.218], [6.439, 6.313, 10.046], [5.508, 2.968, 6.288], [1.086, 8.659, 19.112], [10.183, 0.298, 5.821], [0.75, 9.684, 6.384], [4.953, 0.424, 5.753], [7.773, 7.19, 9.697], [9.308, 1.839, 7.769], [1.615, 5.536, 12.117], [10.163, 0.079, 10.252], [0.288, 6.471, 12.226], [0.666, 5.363, 5.312], [6.073, 1.426, 6.435], [3.725, 6.947, 6.618], [9.153, 5.271, 6.587], [5.13, 4.514, 8.426], [3.237, 7.405, 16.33], [10.098, 3.42, 11.538], [10.303, 4.247, 6.128], [4.221, 5.457, 6.16], [10.024, 3.361, 9.906], [0.999, 0.086, 9.33], [9.152, 9.734, 12.478], [6.281, 4.737, 9.596], [3.804, 10.355, 8.02], [9.804, 1.931, 12.13], [2.442, 7.147, 5.682], [4.506, 8.368, 6.381], [0.769, 9.697, 8.018], [0.193, 8.203, 5.919], [7.834, 8.775, 12.068], [6.046, 1.662, 12.102], [7.91, 7.113, 8.082], [4.909, 0.551, 8.97], [2.63, 8.298, 12.256], [7.689, 4.542, 8.652], [4.341, 1.724, 9.941], [3.37, 6.848, 8.214], [3.681, 0.288, 12.104], [9.136, 6.437, 10.203], [10.142, 0.357, 11.847], [0.87, 6.206, 24.231], [0.862, 2.204, 22.663], [0.87, 4.729, 22.847], [4.368, 0.952, 24.244], [7.848, 3.031, 18.693], [2.848, 7.757, 14.347], [2.62, 5.055, 24.663], [2.621, 9.994, 19.539], [9.465, 0.81, 20.227], [9.77, 8.343, 17.268], [6.117, 3.615, 23.137], [6.12, -0.197, 24.67], [0.866, 0.948, 24.243], [7.866, 9.982, 22.849], [9.991, 3.134, 16.382], [2.626, 3.382, 20.92], [2.709, 6.185, 20.633], [0.898, 3.061, 18.808], [0.76, 1.835, 17.061], [4.38, 2.162, 20.519], [7.868, 6.204, 24.234], [4.365, 7.452, 22.656], [0.868, 9.984, 22.842], [0.752, 2.03, 20.506], [2.617, 2.245, 24.618], [7.863, 2.205, 22.658], [0.896, 0.765, 15.29], [9.806, 9.725, 18.82], [6.12, 7.495, 24.611], [7.867, 0.953, 24.242], [4.369, 9.98, 22.854], [2.618, 3.613, 23.142], [9.635, 3.259, 21.057], [2.59, 0.895, 20.902], [2.62, 8.656, 21.098], [1.392, 5.274, 16.998], [6.118, 8.867, 23.139], [9.617, 8.869, 23.128], [5.95, 9.944, 18.894], [4.659, 2.001, 17.143], [9.509, 0.551, 17.258], [4.369, 6.2, 24.238], [2.612, 7.498, 24.608], [9.61, 2.249, 24.62], [7.864, 7.455, 22.649], [0.987, 7.322, 20.591], [4.26, 8.853, 19.238], [9.619, 5.06, 24.661], [4.367, 4.728, 22.848], [5.07, 7.503, 14.35], [9.618, 7.5, 24.598], [4.405, 7.311, 20.551], [4.365, 2.201, 22.658], [2.617, 8.866, 23.134], [7.807, 9.144, 19.095], [2.725, 2.305, 16.51], [8.161, 6.291, 18.921], [4.089, 0.816, 18.773], [7.722, 7.554, 20.458], [9.619, -0.195, 24.659], [6.118, 5.053, 24.662], [9.625, 8.337, 20.879], [3.42, 9.731, 14.515], [7.915, 2.177, 20.513], [2.613, -0.197, 24.662], [6.084, 8.699, 20.98], [7.868, 4.732, 22.846], [0.87, 7.454, 22.645], [6.115, 2.246, 24.612], [9.616, 3.617, 23.142], [6.118, 3.376, 20.965], [6.215, 0.936, 20.261], [9.753, 9.441, 15.296], [9.901, 5.984, 17.274], [2.885, 1.407, 14.279], [6.538, 9.338, 12.72], [6.389, 4.84, 18.588], [2.402, 4.76, 18.847], [6.745, 6.057, 14.658], [0.899, 8.062, 14.738], [5.52, 8.591, 17.128], [6.316, 0.702, 17.337], [4.315, 6.421, 18.573], [4.419, 3.379, 18.825], [7.931, 0.445, 14.986], [8.237, 7.168, 12.52], [1.073, 0.587, 18.75], [6.4, 4.063, 13.489], [7.959, 2.281, 16.345], [5.991, 3.383, 16.724], [0.384, 5.891, 19.393], [5.953, 9.636, 14.968], [5.621, 6.036, 16.609], [7.794, 8.118, 15.06], [6.104, 6.207, 20.493], [8.12, 5.083, 16.153]]}, "run_times": ["melt and quench of 2 cells with the learned potential PET-MAD, 64 runs (168 atoms): 2,776 to 5,001 s each on 4 vCPUs (AMD EPYC, Intel Xeon).", "r²SCAN relaxation, 127 runs (168 atoms): 162 to 802 s each on 16 vCPUs (AMD EPYC, Intel Xeon).", "HSE06 single point, 4 runs (168 atoms): 509 to 933 s each on 16 vCPUs (AMD EPYC, Intel Xeon)."]}